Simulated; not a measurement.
{"formula": "TiMnCo2Pt2Al2", "space_group": "P-4m2", "property": "magnetic ground state among collinear orders", "method": {"name": "r²SCAN", "program": "dft", "known_error": "On metals of V to Ni other than oxides and halides in our tests, it told rightly whether a magnet has a net moment or is an antiferromagnet in 82 of 96, made strong magnets' net moments 14% too large on average, and gave moments to 13 of 22 that have no magnetic order. Its competing phases and elements may have used any of our builds. Put on one zero, their energies agreed within 0.13 meV per atom in nine of ten, but about one magnetic run in fifty ended in another state."}, "notes": ["The moments are spins alone, and a site's is that within a sphere whose radius is about 0.4 of its atom's shortest bond.", "A label such as Al1 counts that element's sites, in the structure's order.", "The values with spin–orbit coupling rest on a further run, with no atom moved and the spins started along c. All the others leave it out.", "The polarisation is averaged over about 0.1 eV.", "r²SCAN can give a metal moments that are too large, or that the real one lacks, and can choose the wrong order."], "caution": "Some of these results are doubtful; see the notes after them.", "values": {"magnetic_order": "ferromagnetic", "kind_of_order_is_decided_in_this_method": true, "net_moment_μB_per_formula_unit": 7.0, "magnetisation_T": 0.75, "site_moments_μB": {"Ti": -0.09, "Mn": 3.77, "Co": 1.58, "Pt": 0.22, "Al1": -0.03}, "spin_polarisation_at_fermi_level_percent": 100, "whole_band_gap_of_the_insulating_spin_eV": 0.86, "with_spin_orbit": {"sizes_of_spin_moments_μB": {"Mn": 3.76, "Co": 1.58, "Pt": 0.22}, "net_spin_moment_μB_per_formula_unit": 6.99}, "without_it_on_the_same_k_points": {"sizes_of_spin_moments_μB": {"Mn": 3.77, "Co": 1.58, "Pt": 0.23}, "net_spin_moment_μB_per_formula_unit": 7.0}, "list_of_orders": [{"order": "parallel spins", "energy_meV_per_magnetic_atom": 0}, {"order": "spins opposed in none of the Co–Mn pairs at 2.60 Å, half of the Co–Co pairs at 4.27 Å and all of the Mn–Mn pairs at 6.00 Å", "energy_meV_per_magnetic_atom": 41}, {"order": "spins opposed in half of the Co–Mn pairs at 2.60 Å, 3/4 of the Co–Co pairs at 4.27 Å and none of the Mn–Mn pairs at 6.00 Å", "energy_meV_per_magnetic_atom": 134}, {"order": "spins opposed in all of the Co–Mn pairs at 2.60 Å, half of the Co–Co pairs at 4.27 Å and all of the Mn–Mn pairs at 6.00 Å", "energy_meV_per_magnetic_atom": 229}, {"order": "Co opposed to Mn (spins opposed in all of the Co–Mn pairs at 2.60 Å, none of the Co–Co pairs at 4.27 Å and none of the Mn–Mn pairs at 6.00 Å)", "energy_meV_per_magnetic_atom": 263}]}, "structure": {"cell": {"a": 4.274, "c": 5.985}, "sites": [["Ti", "1a", 0, 0, 0], ["Mn", "1c", 0.5, 0.5, 0.5], ["Co", "2g", 0, 0.5, 0.2528], ["Pt", "2g", 0, 0.5, 0.7556], ["Al", "1b", 0.5, 0.5, 0], ["Al", "1d", 0, 0, 0.5]], "relaxed_in": "r²SCAN", "starting_structure": "a calculated one from the Open Quantum Materials Database"}, "ground_state": {"method": "r²SCAN", "program": "dft", "energy_above_hull_meV_per_atom": 0}, "notes_on_the_results": {"notes": ["By their coarse meshes of k-points, the list's energies can be several meV off.", "This is the lowest state found from ten collinear starts. The list's distances and energies, per Mn or Co atom, are from rougher runs with fewer k-points, on the structure relaxed from parallel spins. With the full k-points, and relaxed only where that promised a gain, the best other state lies 39 meV per Mn or Co atom higher. The list leaves out further states, from +140 up.", "It is a half-metal, with its gap in the minority spin."]}}